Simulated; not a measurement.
{"title": "Br* + H* → HBr(g), at the two atoms of the upper terrace's last dimer (Si–Br and Ge–H) on otherwise H-covered Si(001)-2×1 with rebonded SB steps", "sort": "recombinative desorption", "process": "epitaxy on Si from the vapour, or its doping, pretreatment or contamination", "equation": "Br* + H* → HBr(g)", "surface": "H-covered Si(001)-2×1 with rebonded SB steps: a strip of the top layer, three dimers long, that repeats every eight surface spacings. The steps cross its dimer rows, and the lower terrace's first atoms are bonded to their edges. Each dangling bond bears H, except at the reacting site. The site is the two atoms of the upper terrace's last dimer (Si and Ge), of which the first bears Br and the second H. In the equation, * marks a group on the surface.", "series": [{"series": "recombinative desorption, as the reaction changes (crystal: Si; face: (001)-2×1 with rebonded SB steps; cover of the other sites: H; site: the two atoms of the upper terrace's last dimer; site's atoms: Si and Ge)", "what_changes": "the reaction", "here": "Br* + H* → HBr(g), at the two atoms of the upper terrace's last dimer (Si–Br and Ge–H)"}, {"series": "recombinative desorption, as the site changes (reaction: Br* + H* → HBr(g); crystal: Si; face: (001)-2×1 with rebonded SB steps; cover of the other sites: H; site's atoms: Si and Ge)", "what_changes": "the site", "here": "at the two atoms of the upper terrace's last dimer (Si–Br and Ge–H)"}, {"series": "recombinative desorption, as the site's atoms change (reaction: Br* + H* → HBr(g); crystal: Si; face: (001)-2×1 with rebonded SB steps; cover of the other sites: H; site: the two atoms of the upper terrace's last dimer)", "what_changes": "the site's atoms", "here": "at the two atoms of the upper terrace's last dimer (Si–Br and Ge–H)"}, {"series": "recombinative desorption, as the cover of the other sites changes (reaction: Br* + H* → HBr(g); crystal: Si; face: (001)-2×1 with rebonded SB steps; at the two atoms of the upper terrace's last dimer (Si–Br and Ge–H))", "what_changes": "the cover of the other sites", "here": "H"}], "method": {"slab": "The slab has 7 atomic layers, and was built at the bulk's r²SCAN+rVV10 lattice constants. Its lowest two layers are held, as is the underside's ending of H. The top's reconstruction and cover were chosen, and weren't tested against others. For this record DFT relaxed all but the 128 held atoms of the slab's 296 (GeSi₂₀₃H₉₁Br), in a periodic cell of 15.37 by 30.75 Å at 90° (4.73 nm²) that is 25 Å high.", "dft": "Plane-wave PAW DFT in our DFT code, with a cutoff of 510 eV (around which the plane waves fade out), the single k-point (0.25, 0.25), Gaussian smearing of 0.02 eV and a dipole correction. Each gas is one molecule in a box, at the same cutoff. Structures were converged on r²SCAN+rVV10's own forces, to 0.03 eV/Å unless a doubt says otherwise, by our optimiser, in which a learned potential only chooses the next point. Each energy is then a single point with a search for lower electronic states, magnetic ones included. The values in HSE06-D3(BJ), rev-vdW-DF2 and RPBE are such single points on r²SCAN+rVV10's structures, and not those methods' own minima or saddles. RPBE has no dispersion term, so can put a state that dispersion binds, as it does a large adsorbed molecule, far too high.", "search": "Paths were searched with the potential PET-MAD (PET-MAD-S 1.6, learned from r²SCAN without spin), with D3(BJ) added. From 3 choices of reacting atoms it relaxed 189 poses with the bonds half made, tried to climb from 3 of them to saddles, and drove the bonds from 20 other starts, and found 16 paths, repeats included. 2 of the lowest paths were then tried in DFT. The record gives one that runs downhill from the gas if there is one, and otherwise the lowest, preferring those without side reactions. A lower path, or another reaction altogether, may exist.", "clusters": "A value “on a cluster” is the slab's in HSE06-D3(BJ), plus the named method's less HSE06-D3(BJ)'s on H13BrGeSi8, which is cut from each structure around the reacting atoms, with H on its 12 cut bonds. A gas is its own cluster. Those runs are our DFT code's, all-electron and scalar-relativistic, with the functionals in x2c-TZVPPall with added diffuse functions, and with no counterpoise correction. CCSD(T) is on restricted Hartree–Fock orbitals, with a frozen core and frozen natural orbitals, in x2c-TZVPPall, and MP2 adds the step to x2c-QZVPPall with diffuse functions, without extrapolating. Whatever the cluster leaves out, such as most of a molecule's binding by dispersion, stays the hybrid's. As a test of the cut, the change from r²SCAN+rVV10 to HSE06-D3(BJ) in the reaction energy differs by 0.00 eV between cluster and slab, or 0% of that value.", "zero_point_terms": "They are harmonic, from the vibrations of 8 atoms at and around the reacting bonds, with all the others held. Each is for r²SCAN+rVV10's own states, and needn't suit a method whose value is between others."}, "known_errors": ["This sort of step missed our check against measurements. Against 6 measured barriers to the desorption of H₂ from Si, Ge and diamond, and of HCl and HBr from Ge, with zero-point terms added and the lowest of our mechanisms for each, r²SCAN+rVV10 was off by 0.33 eV on average (15% of their mean size), and too high in 4. On the same structures the error was 0.34 eV (15%) in HSE06-D3(BJ), 0.43 eV (19%) in rev-vdW-DF2, 0.49 eV (21%) in RPBE. Of 8 differences over 0.3 eV between those cases, r²SCAN+rVV10 had the right sign in 8, and was off by 0.63 eV (39%) on average. Most of the references rest on desorption peaks with an assumed prefactor, and are uncertain by about 15%. The largest misses, on diamond, are each for one mechanism. ", "In 94 random steps of this kind, a second search with two to four times the tries found a path more than 0.1 eV lower, or one with no barrier, in 6, where barriers averaged 1.0 eV. Six slower ones hadn't ended, and neither search can find a mechanism that wasn't among its routes.", "On our structures, mostly of non-metals, VASP's single points repeated 133 of r²SCAN+rVV10's barriers to 0.008 eV on average (1% of their mean size), and 159 reaction energies to 0.012 eV (1%). A finer k-mesh moved such values by under 0.01 eV on average (under 1%), and by 0.17 eV at most.", "Energies are electronic ones, extrapolated to no smearing, with no zero-point, thermal or entropy terms and no spin–orbit coupling. They hold for this slab and coverage, and the slab's size wasn't varied for this case."], "doubts": ["Some of these results are doubtful; see the notes after them."], "reacting_bonds": {"site_and_mechanism": "the two groups join and leave", "bonds_to_form": ["Br296–H295"], "bonds_to_break": ["Ge4–H295"], "pairs_that_the_search_drew_together": ["Ge4–Br296"], "bonds_free_to_break_or_stay": ["Si3–Br296"]}, "outcome": "No saddle was found. The atoms were dragged into the product's bonding, and fell out of it when they were let go. So as far as it was followed, the step needs only the rise to the products apart. The rest of the way to the gas wasn't calculated.", "values": [{"quantity": "rise with no saddle", "definition": "The energy of the products apart less that of the surface before the step. r²SCAN+rVV10 found no saddle on the way. The other methods didn't test for one.", "eV": {"r²SCAN+rVV10": 2.71, "CCSD(T) on a cluster": 2.67, "HSE06-D3(BJ)": 2.72, "rev-vdW-DF2": 2.4, "RPBE": 2.1, "ωB97M-V on a cluster": 2.82}, "agreement": "The slab's 3 methods with dispersion span 0.32 eV, or 12% of r²SCAN+rVV10's value.", "zero_point_term_to_add_eV": {"r²SCAN+rVV10": -0.08}}, {"quantity": "reaction energy", "definition": "The energy of the products apart less that of the surface before the step. It's negative where the step releases energy. The surface after is the lowest of 3 relaxed forms.", "eV": {"r²SCAN+rVV10": 2.71, "CCSD(T) on a cluster": 2.67, "HSE06-D3(BJ)": 2.72, "rev-vdW-DF2": 2.4, "RPBE": 2.1, "ωB97M-V on a cluster": 2.82}, "agreement": "The slab's 3 methods with dispersion agree on the sign, and span 0.32 eV, or 12% of r²SCAN+rVV10's value. RPBE, without dispersion, has the same sign as r²SCAN+rVV10.", "zero_point_term_to_add_eV": {"r²SCAN+rVV10": -0.08}}], "notes": ["HSE06-D3(BJ)'s values, and those on a cluster that build on them, are less sure, since the program warned of the surface after the step (dispersion reference change)."], "states": {"about": "All of these are r²SCAN+rVV10's, unless a key names another method. An atom's number is its place in the cell, and a bonded neighbour is any atom within about 1.3 times the sum of the covalent radii, which at a saddle can be a mere contact. Energies count from the surface before the step, with any arriving gas far away. Stiff vibrations are the harmonic ones above 1300 cm⁻¹, of the atoms around the reacting bonds alone. Bader's charges are left out where their basins were doubtful, and on a slab with covalent bonds between like atoms, where their signs can mislead. Löwdin's are on another scale, and are too positive by the electrons that their orbitals miss, as their mean shows. A slab's gap and edges are those of the whole thin slab at its k-points, surface states and underside included, so they aren't the material's own. Those points omit Γ, so they can overstate even the slab's gap, and serve only to compare states. Where a molecule has no bound empty level, its LUMO is a state of its box. The dipole is the whole cell's, and is positive where its positive end is on top.", "in_order": [{"state": "the surface before the step", "is": "a minimum", "energy_eV": 0.0, "lengths_Å": {"Br296–H295": 3.78, "Ge4–H295": 1.54, "Ge4–Br296": 3.86, "Si3–Br296": 2.26}, "stiff_vibrations_per_cm": [2055], "bonded_neighbours_Å": {"Si3": "Br296 2.26, Si27 2.43, Si31 2.45, Ge4 2.47", "Ge4": "H295 1.54, Si3 2.47, Si28 2.48, Si32 2.50", "H295": "Ge4 1.54", "Br296": "Si3 2.26"}, "loewdin_charges_e": {"Si3": 0.31, "Ge4": 0.04, "H295": -0.01, "Br296": -0.2, "mean of all atoms": 0.04}, "gap_eV": {"r²SCAN+rVV10": 1.42, "HSE06-D3(BJ)": 1.85}, "band_edges_from_the_vacuum_eV": {"r²SCAN+rVV10": {"highest_filled": -5.34, "lowest_empty": -3.92}, "HSE06-D3(BJ)": {"highest_filled": -5.58, "lowest_empty": -3.73}}, "dipole_e_Å": 0.31}, {"state": "the path's start", "is": "a minimum", "energy_eV": 0.0, "lengths_Å": {"Br296–H295": 3.78, "Ge4–H295": 1.54, "Ge4–Br296": 3.86, "Si3–Br296": 2.26}}, {"state": "the path's end", "is": "no minimum, but the point to which the atoms were dragged", "energy_eV": 1.85, "lengths_Å": {"Br296–H295": 1.85, "Ge4–H295": 2.0, "Ge4–Br296": 3.27, "Si3–Br296": 2.34}}, {"state": "the surface after the step", "is": "a minimum", "bonded_neighbours_Å": {"Si3": "Ge4 2.38, Si27 2.39, Si31 2.44", "Ge4": "Si3 2.38, Si28 2.55, Si32 2.55"}, "loewdin_charges_e": {"Si3": 0.22, "Ge4": -0.17, "mean of all atoms": 0.04}, "gap_eV": {"r²SCAN+rVV10": 0.87, "HSE06-D3(BJ)": 1.21}, "band_edges_from_the_vacuum_eV": {"r²SCAN+rVV10": {"highest_filled": -4.99, "lowest_empty": -4.13}, "HSE06-D3(BJ)": {"highest_filled": -5.15, "lowest_empty": -3.94}}, "dipole_e_Å": 0.39}, {"state": "the leaving gas", "is": "a molecule of HBr", "lengths_Å": {"Br296–H295": 1.42}, "stiff_vibrations_per_cm": [2636], "bonded_neighbours_Å": {"H295": "Br296 1.42", "Br296": "H295 1.42"}, "loewdin_charges_e": {"H295": 0.22, "Br296": -0.14, "mean of all atoms": 0.04}, "homo_lumo_gap_eV": {"r²SCAN+rVV10": 6.8, "HSE06-D3(BJ)": 7.32}}]}, "structures": {"about": "Positions in Å of the reacting groups and the atoms that hold them, with the vacuum along +z. The slab is periodic in its plane, so two bonded atoms may be printed a cell apart. The minima and saddles are r²SCAN+rVV10's.", "the path's start": "Si3 8.36 15.07 14.88; Ge4 10.83 15.07 14.94; Si27 7.74 13.12 13.56; Si28 11.48 13.11 13.57; Si31 7.80 17.19 13.79; Si32 11.42 17.21 13.81; H295 11.28 15.07 16.41; Br296 7.55 15.10 16.98", "the surface after the step": "Si3 8.68 15.05 14.46; Ge4 10.95 15.06 15.19; Si27 7.71 13.05 13.58; Si28 11.48 13.13 13.62; Si31 7.80 17.22 13.79; Si32 11.42 17.17 13.83"}, "notes_on_the_results": {"doubts": ["Another proposed path, which might be lower, came to nothing in DFT. The path has a hump, at which no saddle was found."]}, "run_times": ["relaxations with the learned potential PET-MAD and D3(BJ) (296 atoms): 61 s on 8 vCPUs (Intel Xeon).", "search for the step's paths with the learned potential PET-MAD and D3(BJ) (296 atoms): 7,830 s on 16 vCPUs (AMD EPYC).", "r²SCAN+rVV10 relaxation in our DFT code, with the learned potential PET-MAD choosing the steps, 4 runs (294 to 296 atoms): 331 to 573 s each on 16 vCPUs (AMD EPYC, Intel Xeon).", "a run of our DFT code that needed more memory, 10 runs (294 to 296 atoms): 115 to 7,143 s each on 16 vCPUs (AMD EPYC, Intel Xeon, Intel Xeon 6975P-C).", "r²SCAN+rVV10 single point in our DFT code, with a search for lower electronic states, 7 runs (294 to 296 atoms): 201 to 928 s each on 32 vCPUs (AMD EPYC, Intel Xeon).", "r²SCAN+rVV10 search for saddles and their ends in our DFT code, with the learned potential PET-MAD choosing the steps (296 atoms): 43,532 s on 32 vCPUs (Intel Xeon).", "r²SCAN+rVV10 relaxation of a molecule in our DFT code, with the learned potential PET-MAD choosing the steps (2 atoms): 13 s on 8 vCPUs (AMD EPYC).", "r²SCAN+rVV10 single point of a molecule in our DFT code, with a search for lower electronic states (2 atoms): 14 s on 8 vCPUs (AMD EPYC).", "rev-vdW-DF2 single point of a molecule in our DFT code, with a search for lower electronic states (2 atoms): 30 s on 8 vCPUs (Intel Xeon).", "RPBE single point of a molecule in our DFT code, with a search for lower electronic states (2 atoms): 16 s on 8 vCPUs (Intel Xeon).", "HSE06-D3(BJ) single point of a molecule in our DFT code, with a search for lower electronic states (2 atoms): 31 s on 8 vCPUs (Intel Xeon).", "rev-vdW-DF2 single point in our DFT code, with a search for lower electronic states, 2 runs (294 to 296 atoms): 163 to 255 s each on 32 vCPUs (Intel Xeon).", "RPBE single point in our DFT code, with a search for lower electronic states, 2 runs (294 to 296 atoms): 295 to 437 s each on 16 vCPUs (Intel Xeon).", "HSE06-D3(BJ) single point in our DFT code, with a search for lower electronic states, 2 runs (294 to 296 atoms): 50 s each on one H100.", "r²SCAN+rVV10 force constants by finite differences in our DFT code, 2 runs (294 to 296 atoms): 1,898 to 3,307 s each on 16 vCPUs (Intel Xeon).", "r²SCAN+rVV10 force constants by finite differences in our DFT code (2 atoms): 63 s on 8 vCPUs (Intel Xeon).", "single points of a molecule or a capped cluster in HSE06-D3(BJ), ωB97M-V, r²SCAN+rVV10, in a triple-zeta basis, in our DFT code, 3 runs (2 to 23 atoms): 12 to 99 s each on 8 vCPUs (Intel Xeon).", "CCSD(T) of a molecule or a capped cluster in a triple-zeta basis, with MP2 in a quadruple-zeta one, in our DFT code, 2 runs (21 to 23 atoms): 103 to 541 s each on 32 vCPUs (AMD EPYC, Intel Xeon).", "CCSD(T) of a molecule or a capped cluster in a triple-zeta basis, with MP2 in a quadruple-zeta one, in our DFT code (2 atoms): 14 s on 8 vCPUs (Intel Xeon)."]}